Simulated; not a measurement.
{"formula": "TiPt2Cu", "space_group": "Pmmn", "property": "relaxed structure and formation energy", "method": {"name": "r²SCAN", "program": "our DFT code", "known_error": "On alloys and other crystals with few anions or none in our tests, it missed measured formation enthalpies by 0.05 eV per atom and volumes by 1.5% on average. Its competing phases and elements may have used any of our builds. Put on one zero, their energies agreed within 0.13 meV per atom in nine of ten, but about one magnetic run in fifty ended in another state."}, "notes": ["A learned potential took the relaxation's first steps, and DFT finished it. No distortion of lower symmetry was looked for, except any that an order of spins or orbitals brings, so the crystal may be unstable against one.", "The values with spin–orbit coupling rest on a further run, with no atom moved. All the others leave it out. In our tests on six compounds, our DFT code and VASP differed by 0.01 eV per atom on average in the coupling's effect on the formation energy.", "The hull is built from a list of measured and predicted phases of these elements, in the same method. Most of those were relaxed by a learned potential and then loosely by DFT, which in a few left the potential's cell as it was.", "In our tests the cohesive energies of 22 transition metals missed by 0.4 eV per atom on average, and a compound carries its elements' errors in proportion.", "The states at the Fermi level are averaged over about 0.1 eV.", "The formation energy is relative to ω-Ti (lower in r²SCAN than its usual form), fcc Pt and fcc Cu."], "values": {"formation_energy_eV_per_atom": -0.805, "energy_above_hull_meV_per_atom": 17, "cohesive_energy_eV_per_atom": 5.79, "band_gap_eV": 0.0, "states_at_fermi_level_per_eV_per_atom": 0.42, "unenhanced_sommerfeld_coefficient_mJ_per_K2_per_mol_of_atoms": 0.98, "density_g_per_cm3": 14.59, "volume_Å3_per_atom": 14.28, "magnetic_order": "none", "formation_energy_with_spin_orbit_eV_per_atom": -0.787, "band_gap_with_spin_orbit_eV": 0.0, "states_at_fermi_level_with_spin_orbit_per_eV_per_atom": 0.43, "dimensions_of_bonding": 3, "is_polar": false, "nearest_neighbours_Å": {"Ti–Pt": 2.63, "Pt–Cu": 2.68}, "neighbours": {"Ti": "8 Pt (2 at 2.63, 4 at 2.71 and 2 at 2.79 Å) and 4 Cu (2 at 2.74 and 2 at 2.75 Å) [anticuboctahedron]", "Pt": "4 Ti (1 at 2.63, 2 at 2.71 and 1 at 2.79 Å), 4 Cu (2 at 2.68, 1 at 2.70 and 1 at 2.73 Å) and 4 Pt (1 at 2.73, 1 at 2.75 and 2 at 2.82 Å) [anticuboctahedron]", "Cu": "8 Pt (4 at 2.68, 2 at 2.70 and 2 at 2.73 Å) and 4 Ti (2 at 2.74 and 2 at 2.75 Å) [anticuboctahedron]"}, "shortest_distances_of_other_pairs_Å": {"Ti–Ti": 3.86, "Cu–Cu": 3.92}, "lowest_mixture_of_other_formulas": [{"formula": "Ti3Pt5", "space_group": "Ibam", "share_of_atoms": 0.5, "formation_energy_eV_per_atom": -1.021, "structure_is_from": "the Materials Project"}, {"formula": "TiPt3Cu2", "space_group": "Cmmm", "share_of_atoms": 0.375, "formation_energy_eV_per_atom": -0.618, "structure_is_from": "Alexandria"}, {"formula": "Cu", "share_of_atoms": 0.125}], "energy_above_that_mixture_meV_per_atom": -63}, "structure": {"origin_choice": 2, "cell": {"a": 4.449, "b": 5.486, "c": 4.679}, "sites": [["Ti", "2a", 0.25, 0.25, 0.1653], ["Pt", "4e", 0.25, 0.0007, 0.6853], ["Cu", "2b", 0.25, 0.75, 0.1813]], "relaxed_in": "r²SCAN", "before_relaxation": {"source": "a calculated one from the Alexandria database", "space_group": "Pmmn", "origin_choice": 2, "cell": {"a": 4.477, "b": 5.532, "c": 4.728}, "sites": [["Ti", "2a", 0.25, 0.25, 0.1651], ["Pt", "4e", 0.25, 0.0008, 0.6844], ["Cu", "2b", 0.25, 0.75, 0.1792]]}}, "notes_on_the_results": {"notes": ["The crystal lies 17 meV per atom above another structure of this formula, one from Alexandria in space group I4/mmm. That structure has a formation energy of −0.822 eV per atom and 14.2 Å³ per atom, and is listed with 4 atoms in its primitive cell. On its own mesh of k-points, that structure's gap is zero in r²SCAN.", "The relaxed crystal is itself among the listed phases, one built by analogy.", "No lower state came from starting with parallel or opposed spins."]}, "run_times": {"relaxation_and_ground_state": ["The learned potential PET-MAD, first guess at the structure, which DFT may not use (8 atoms): 12 s on 4 vCPUs (AMD EPYC).", "Our DFT code, r²SCAN single point, 9 runs (8 atoms): from 7 s (72 k-points, spin-polarised) to 20 s (300 k-points, spin-polarised, light settings) on 4 vCPUs (Intel Xeon), summing to 1.8 min.", "Our DFT code, r²SCAN single point, 4 runs (16 atoms, spin-polarised, light settings): from 11 s to 30 s (both of those: 144 k-points) on 16 vCPUs (Intel Xeon), summing to 74 s.", "Our DFT code, r²SCAN relaxation, 2 runs (8 atoms): 12 s (784 k-points, 4 steps) and 20 s (336 k-points, 5 steps) on 16 vCPUs (Intel Xeon).", "Our DFT code, r²SCAN single point with band energies (8 atoms, 360 k-points, bands at 320 k-points): 8 s on 16 vCPUs (Intel Xeon).", "Our DFT code, r²SCAN single point with density of states (8 atoms, 192 k-points, 1,536-point k-mesh for the density of states): 21 s on 16 vCPUs (Intel Xeon).", "Our DFT code, r²SCAN+SOC single point with density of states (8 atoms, 192 k-points, 1,536-point k-mesh for the density of states): 25 s on 16 vCPUs (Intel Xeon).", "Together these used 51 vCPU-minutes."]}}